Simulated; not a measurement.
{"formula": "AcI2F", "space_group": "R3m", "property": "effective masses", "method": {"name": "r²SCAN+rVV10 without spin–orbit coupling or phonons, as the bare bands' conductivity masses, averaged over each edge's carriers at 300 K", "program": "The DFT code and BoltzTraP2 26.3.1", "known_error": "In our tests against HSE06 with spin–orbit coupling, r²SCAN's mean masses were 8% off for the electrons of 12 semiconductors and 13% off for the holes of nine, which were mostly too light."}, "notes": ["A carrier's mass is the harmonic mean over directions.", "The distance to the next band is the least at one k-point, among the states within 0.1 eV of the edge.", "Spin–orbit coupling on its heavy atoms can change the masses markedly.", "Spin–orbit coupling splits a degenerate valence top, and can make the holes' density-of-states mass lighter.", "Coordinates of k are in the reciprocal axes of the conventional cell.", "The remaining notes are on the crystal's structure and ground state.", "The gap of a halide in r²SCAN+rVV10 is typically 25 to 35% too narrow, by our tests.", "With spin–orbit coupling a gap in r²SCAN+rVV10 is usually too narrow, so it needn't be nearer the real one than the gap without."], "structure": {"cell": {"a": 4.422, "c": 23.801}, "sites": [["Ac", "3a", 0, 0, 0], ["I", "3a", 0, 0, 0.238], ["I", "3a", 0, 0, 0.4287], ["F", "3a", 0, 0, 0.6667]], "relaxed_in": "r²SCAN+rVV10", "starting_structure": "a calculated one from the Alexandria database"}, "values": {"electron_mass_mₑ": 0.78, "electron_masses_by_direction_mₑ": {"in the ab plane": 0.53, "along c": 9.3}, "electron_density_of_states_mass_mₑ": 1.1, "effective_density_of_conduction_states_at_300_K_per_cm3": 2.9e+19, "conduction_bottom_at": "zone-boundary point k = (0, 0, 1.5)", "distance_to_the_next_conduction_band_eV": 1.48, "hole_mass_mₑ": 1.7, "hole_masses_by_direction_mₑ": {"in the ab plane": 1.7, "along c": 1.9}, "hole_density_of_states_mass_mₑ": 3.5, "effective_density_of_valence_states_at_300_K_per_cm3": 1.7e+20, "valence_top_at": "Γ", "distance_to_the_next_valence_band_eV": 0.0}, "ground_state": {"method": "r²SCAN+rVV10", "program": "dft", "energy_above_hull_meV_per_atom": 0, "magnetic_order": "none"}, "notes_on_the_results": {"notes": ["Two bands meet at the valence top, to within 5 meV.", "The remaining notes are on the crystal's structure and ground state.", "The crystal's relaxation began in space group Cm with 4 atoms in the primitive cell, and ended within 0.03 Å of the higher symmetry of space group R3m."]}, "run_times": {"this_property": ["r²SCAN+rVV10 single point with band energies, 2 runs (4 atoms, 75 k-points): 16 s (bands at 116 k-points) and 49 s (bands at 260 k-points) on 4 vCPUs.", "r²SCAN+rVV10 single point with band energies, 3 runs (4 atoms, 75 k-points): from 22 s (bands at 293 k-points) to 28 s (bands at 320 k-points) on 16 vCPUs (Intel Xeon), summing to 73 s.", "BoltzTraP2, band interpolation and Boltzmann transport (4 atoms, 6 bands, 637 irreducible k-points): 15 s on 4 vCPUs (Intel Xeon).", "Together these used 25 vCPU-minutes."]}}